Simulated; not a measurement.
{"formula": "Au4ZnGa", "space_group": "Cmc2_1", "property": "Bader charges", "method": {"name": "r²SCAN, with Bader's analysis of the density", "program": "our DFT code", "known_error": "In our tests on over 100 crystals, our DFT code's and VASP's mean charges of an element differed by 0.01 e in the median, and by about 0.3 e at most, in perchlorates, where our DFT code's match a calculation with all the electrons."}, "notes": ["Sites are numbered by element in the order of the structure's list, and are given only where an element's atoms differ by 0.05 e or more.", "A Bader charge is not an oxidation state: in a salt it's usually smaller, and in an alloy it also counts how the atoms share the space.", "Our own script averages the atoms' charges, and gives any maximum of the density on a bond between two like atoms of a non-metal or metalloid to those atoms.", "Electrons between the atoms, as in an electride, count as an atom's unless the density has a maximum there.", "The values leave out spin–orbit coupling."], "structure": {"cell": {"a": 3.232, "b": 18.26, "c": 7.089}, "sites": [["Au", "4a", 0, 0.0418, 0], ["Au", "4a", 0, 0.3065, 0.0961], ["Au", "4a", 0, 0.323, 0.4938], ["Au", "4a", 0, 0.4241, 0.8293], ["Zn", "4a", 0, 0.1911, 0.3003], ["Ga", "4a", 0, 0.438, 0.2073]], "relaxed_in": "r²SCAN", "starting_structure": "a calculated one from the Alexandria database"}, "values": {"mean_charges_e": {"Au": -0.34, "Zn": 0.66, "Ga": 0.69}, "charges_of_unlike_sites_e": {"Au1": -0.34, "Au2": -0.41, "Au3": -0.26, "Au4": -0.35}, "mean_basin_volumes_Å3": {"Au": 20.0, "Zn": 11.3, "Ga": 13.3}}, "ground_state": {"method": "r²SCAN", "program": "our DFT code", "energy_above_hull_meV_per_atom": 34, "magnetic_order": "none"}, "run_times": {"this_property": ["Our DFT code, r²SCAN single point with Bader charges (12 atoms, 400 k-points): 80 s on 4 vCPUs (AMD EPYC)."]}}